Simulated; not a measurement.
{"title": "Diffusion of Ta through V₂AlC, by Al vacancies", "series": ["Guests in V₂AlC, on the Al site", "Ta in conducting carbides, on a metal's site"], "method": "Plane-wave PAW DFT in our DFT code, in a neutral periodic cell of the ideal crystal, of fixed size, at 0 K, with no zero-point energy or spin–orbit coupling. The learned potential PET-OMat-S 1.0 proposed starting structures, and gives none of the values. r²SCAN relaxed them with quicker settings: a 2×2×2 k-mesh, a smearing of 0.2 eV, coarser grids, larger cores for a host's late metals, and plane waves that fade out around 390 eV. r²SCAN's energies are single points at those structures, on a 6×6×5 mesh (interpolated from a coarser one) with that cutoff at 390 eV and a search for lower electronic and magnetic states, and are extrapolated from a smearing of 0.1 eV to none. PBEsol, RPBE and optB86b-vdW gave single points on the coarse mesh, with spin only where r²SCAN has moments and with those structures stretched to each one's own lattice, and take r²SCAN's correction for the mesh. Tantalum has 13 valence electrons.", "search": "The potential found 10 forms and tried 33 paths between them. r²SCAN then made 11 relaxations, screened the saddles that could matter by single points, and made 3 climbing-image elastic bands, from bent starts. No saddle's vibrations were calculated. The search allows one vacancy, within 5.7 Å of the guest, and at most one host atom on a wrong site, so it leaves out clusters of vacancies. This is diffusion through the perfect lattice, while in a real film grain boundaries are often much faster.", "definitions": "The migration barrier is the highest saddle of the lowest path found on which the guest can travel without end, over the defect's lowest form. The pair has to travel as a whole, so the vacancy must also get round the guest, or leave it and come back. A binding energy is positive where the two attract. The activation energies are the highest saddle over the lone guest on its site, with and without the cost of making the vacancy, and hold at low temperature while few guests are paired. But where a vacancy costs less than the binding energy, most guests on these sites are paired in equilibrium, so the one with equilibrium vacancies counts from the pair, and equals the migration barrier. Clusters aren't allowed for. A guest that prefers another sort of site has to pay that difference too. A removed host atom joins its own pure element (body-centred cubic V; face-centred cubic Al; diamond), so energies for different sites aren't for one equilibrium. A relaxation volume is by how much the defect would swell the crystal at a fixed shape (which the bulk modulus also assumes), and directions are on the conventional cell's three axes.", "known_errors": "Against measurements, the main method's activation energies with equilibrium vacancies, taken at a pure element's chemical potential or midway between the two and not at these records' narrower limits, were 51% off on average (2.25 eV, and at worst 101% too high, for Mo in MoSi₂) for 10 cases in TiC, ZrC, NbC, NiAl, MoSi₂, TiSi₂, CoSi₂ and TiN, and 9 were too high. That misses our mark for the values. The other functionals erred alike. The cell's size and the search's limits explain a part. The rest, which wasn't tested, is probably that real samples are off stoichiometry, and diffuse by clusters of defects or along boundaries. So diffusion in a real film may be many decades faster. The barrier wasn't checked apart from the other terms. In tests, a final mesh 1.6 times as dense moved 9 barriers by 0.01 eV on average (0.4% of their size, and 0.03 eV at most), and 21 vacancies' formation energies by 0.03 eV on average (1.4% of their size, and 0.13 eV at most). Cells of twice the size moved 14 barriers by 0.09 eV on average (3.0% of their size, and 0.39 eV at most), and 12 vacancies' formation energies by 0.07 eV on average (2.3% of their size, and 0.29 eV at most). VASP in our DFT code's place moved 7 barriers by 0.01 eV on average (0.3% of their size, and 0.02 eV at most), and 4 vacancies' formation energies by 0.01 eV on average (0.3% of their size, and 0.02 eV at most). The search can miss a lower path or form. Of 53 routes that a test searched again, twice as hard and with other potentials, 4 ended with a saddle or a resting form over 0.1 eV lower, and 2 with one that much higher, by up to 23% of the barrier. Binding energies are less sure in proportion. The denser mesh moved 7 of them by 0.03 eV on average (9% of their size, and 0.06 eV at most), and the larger cells moved 10 by 0.04 eV (10%, and 0.14 eV at most).", "host": {"name": "V₂AlC", "structure": "layered MAX phase", "space_group": "P6_3/mmc (194)", "r²SCAN lattice constants, Å": [2.886, 2.886, 13.119], "r²SCAN bulk modulus, GPa": 185, "supercell": "128 sites, at least 11.54 Å from their images", "formation energy, eV per atom": {"r²SCAN": -0.62, "PBEsol": -0.58, "RPBE": -0.56, "optB86b-vdW": -0.57}}, "values": {"migration barrier, eV": {"r²SCAN": 1.36, "PBEsol": 1.19, "RPBE": 1.18, "optB86b-vdW": 1.18}, "vacancy's formation energy, eV": {"against pure Al": {"r²SCAN": 2.98, "PBEsol": 2.94, "RPBE": 2.66, "optB86b-vdW": 2.86}}, "activation energy with equilibrium vacancies, eV": {"against pure Al": {"r²SCAN": 4.33, "PBEsol": 4.13, "RPBE": 3.84, "optB86b-vdW": 4.04}}, "binding energy of the lowest pair, eV": {"r²SCAN": 0.01, "PBEsol": 0.0, "RPBE": 0.0, "optB86b-vdW": 0.0}, "activation energy at a fixed concentration of vacancies, eV": {"r²SCAN": 1.35, "PBEsol": 1.19, "RPBE": 1.18, "optB86b-vdW": 1.18}, "r²SCAN binding energy of a pair 5.0 Å apart, eV": 0.01, "the path's highest hop that moves the guest": {"in which": "the guest moves 2.92 Å", "its top over the lowest pair, eV": {"r²SCAN": 1.36, "PBEsol": 1.19, "RPBE": 1.18, "optB86b-vdW": 1.18}}, "directions": "That barrier is for travel within the (0 0 1) plane or any equivalent. No way in all three dimensions was established. A vacancy that goes further than 5.7 Å from the guest wasn't tried, and might open more directions at that barrier.", "agreement": "r²SCAN, PBEsol, RPBE and optB86b-vdW put the migration barrier from 1.18 to 1.36 eV, a spread of 13% of r²SCAN's value."}, "rates": {"about": "Each is log₁₀ of a rate in s⁻¹, as ν exp(−E/kT) with that functional's energy. ν is 2 THz, the frequency in a sine-shaped well of the limiting hop's r²SCAN height, length and mass. That leaves out the entropy and the number of equivalent hops, which can add two or more decades, and an error of 0.1 eV is 0.75 decades at 400 °C.", "one pair's passages over the highest saddle": {"100 °C": {"r²SCAN": -6.1, "PBEsol": -3.8, "RPBE": -3.6, "optB86b-vdW": -3.6}, "400 °C": {"r²SCAN": 2.1, "PBEsol": 3.4, "RPBE": 3.5, "optB86b-vdW": 3.5}, "800 °C": {"r²SCAN": 5.9, "PBEsol": 6.7, "RPBE": 6.8, "optB86b-vdW": 6.8}}}, "the lowest form, in r²SCAN": {"form": "The guest is on a site of Al, 0.02 Å from its centre. Empty site: Al (5.0 Å from the guest).", "guest's nearest atoms' distances, Å": {"V": [2.74, 2.74, 2.75, 2.75, 2.75, 2.75], "Al": [2.88, 2.88, 2.9, 2.9, 2.91, 2.91]}, "guest's moment, μB": 0.0, "relaxation volume, Å³": 2.4, "atoms around the guest (x y z from it, Å)": "V 1.43 0.83 -2.18; V 1.44 0.83 2.18; V -1.46 0.83 2.18; V -0.01 -1.67 -2.18; V -0.01 -1.68 2.18; V -1.46 0.83 -2.18; Al 1.40 -2.52 0.00; Al -1.48 2.48 0.00; Al -2.90 0.02 0.00; Al -1.43 -2.53 0.00; Al 2.91 0.08 0.00; Al 1.53 2.48 0.00"}, "the highest saddle, in r²SCAN": {"on a hop in which": "the guest moves 2.92 Å", "guest's nearest atoms' distances, Å": {"V": [2.51, 2.51, 2.94, 2.94, 2.94, 2.94], "Al": [2.56, 2.74]}, "guest's moment, μB": 0.0, "relaxation volume, Å³": 2.2, "atoms around the guest (x y z from it, Å)": "V 0.00 1.15 -2.23; V 0.00 1.15 2.23; Al 0.01 -2.56 0.00; Al 0.00 2.74 0.00; V -1.39 -1.42 -2.16; V -1.39 -1.42 2.16; V 1.39 -1.42 -2.16; V 1.40 -1.42 2.16; C 0.00 -0.57 -3.32; C 0.00 -0.57 3.32"}, "path": {"about": "Energies here are r²SCAN's with the quicker settings, over form A, which is the lowest with the final ones. These hops can be repeated without end, and each round advances the guest by 2.5 Å along [1 -1 0] on average.", "forms": {"A": {"energy, eV": 0.0, "form": "The guest is on a site of Al, 0.02 Å from its centre. Empty site: Al (5.0 Å from the guest)."}, "B": {"energy, eV": 0.1, "form": "The guest is on a site of Al, 0.04 Å from its centre. Empty site: Al (2.9 Å from the guest)."}, "C": {"energy, eV": 0.06, "form": "The guest is on a site of Al, 0.02 Å from its centre. Empty site: Al (5.0 Å from the guest)."}}, "hops": [{"from": "A", "to": "B", "in which": "an atom of Al moves 2.73 Å", "top, eV": 0.94}, {"from": "B", "to": "C", "in which": "an atom of Al moves 2.79 Å", "top, eV": 1.0}, {"from": "C", "to": "B", "in which": "an atom of Al moves 2.79 Å", "top, eV": 1.0}, {"from": "B", "to": "B", "in which": "the guest moves 2.92 Å", "top, eV": 1.38}, {"from": "B", "to": "A", "in which": "an atom of Al moves 2.73 Å", "top, eV": 0.94}]}, "run_times": ["r²SCAN relaxation of the perfect supercell, in our DFT code (128 atoms): 65 s on 16 vCPUs (AMD EPYC).", "r²SCAN single points at the full cutoff, on the fine mesh with a search for lower electronic states, and on the coarse mesh, in our DFT code, 2 runs (127 to 128 atoms): 809 to 1,558 s each on 16 vCPUs (AMD EPYC).", "single points in PBEsol, RPBE, optB86b-vdW, in our DFT code, 2 runs (127 to 128 atoms): 161 to 207 s each on 8 vCPUs (AMD EPYC).", "relaxations of a reference crystal or molecule in each functional, in our DFT code, 10 runs (1 to 8 atoms): 4 to 51 s each on 8 vCPUs (AMD EPYC, Intel Xeon).", "a search for forms and paths with the learned potential PET-OMat-S 1.0, which only proposes structures (127 atoms): 530 s on 8 vCPUs (Intel Xeon).", "a stretch of the search for the lowest path, which is many r²SCAN relaxations and elastic bands, in our DFT code (127 atoms): 94 s on one H100.", "r²SCAN single points at the full cutoff, on the fine mesh with a search for lower electronic states, and on the coarse mesh, in our DFT code, 4 runs (127 to 128 atoms): 37 to 78 s each on one H100.", "single points in PBEsol, RPBE, optB86b-vdW, in our DFT code, 2 runs (127 to 128 atoms): 12 to 25 s each on one H100.", "a search for single sites' forms with the learned potential PET-OMat-S 1.0, which only proposes structures, 2 runs (127 to 128 atoms): 46 to 288 s each on 4 vCPUs (AMD EPYC, Intel Xeon).", "r²SCAN relaxations of one site, in our DFT code, 2 runs (127 to 128 atoms): 174 to 267 s each on 8 vCPUs (AMD EPYC, Intel Xeon 6975P-C)."]}